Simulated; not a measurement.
{"formula": "Ni7Ge", "space_group": "P-6m2", "property": "optical response and colour of a metal", "method": {"name": "r²SCAN", "program": "dft", "known_error": "In our tests on 21 metals, its reflectance near 633 nm missed the measured one by 4 percentage points in the median, but by 19 to 28 in copper, TiN and AuAl₂, and in an earlier test by 38 in VN."}, "notes": ["The spectrum is that of independent particles, without local fields or spin–orbit coupling. The free electrons' damping isn't calculated, but taken as 0.1 eV. The transitions between bands are smeared by 0.1 eV, and their lifetimes, which would smooth peaks and dips, are left out.", "A reflectance is a flat surface's at normal incidence, and the colour is that of its mirror reflection in daylight. They and ε are means over polarisations. The film is free-standing and has that mean ε, and the sunlight is AM1.5G. The sphere is far smaller than the wavelength, and a value for a range is a mean over photon energy.", "These are the figures of the magnetic order that is given, and can change much with that order. The plasma energy and colour can be far off if the moments are false.", "The lowest plasmon is taken as the first energy at which ε₁ rises through zero with an ε₂ under 2, or under 5 if that zero is sharp. The strongest peak of energy loss can lie far higher. Over 8 eV ε₁ often grazes zero, so the plasmon can be many eV wide, and another zero could have counted. Its energy hasn't been tested against measurement.", "The remaining notes are on the crystal's structure and ground state.", "r²SCAN can give a metal moments that are too large, or that the real one lacks, and can choose the wrong order."], "caution": "The crystal's structure or ground state is in some doubt; see the notes after the results.", "structure": {"cell": {"a": 4.951, "c": 4.074}, "sites": [["Ni", "1a", 0, 0, 0], ["Ni", "3j", 0.5031, 0.4969, 0], ["Ni", "3k", 0.8344, 0.1656, 0.5], ["Ge", "1d", "1/3", "2/3", 0.5]], "relaxed_in": "r²SCAN", "starting_structure": "a calculated one from the Alexandria database"}, "values": {"unscreened_plasma_energy_of_free_electrons_eV": 4.08, "least_unscreened_plasma_energy_over_polarisations_eV": 3.72, "polarisation_of_plasmon_and_onset": "along c", "lowest_plasmon_eV": 14.94, "interband_onset_eV": null, "reflectance_percent": {"450 nm": 59, "550 nm": 66, "633 nm": 65, "650 nm": 66}, "permittivity_at_633_nm": {"ε1": -9.8, "ε2": 23}, "interband_ε2": {"0.5 eV": 125, "0.75 eV": 71, "1 eV": 40, "1.25 eV": 35, "1.5 eV": 32, "2 eV": 22, "3 eV": 11, "5 eV": 6.8}, "plasmonic_quality_−ε1/ε2_at_633_nm": 0.43, "colour_CIELAB": {"L*": 85, "a*": -2, "b*": 5, "C*": 5}, "sunlight_absorbed_by_an_opaque_piece_percent": 32, "daylight_through_a_10_nm_film_percent": 21, "width_of_hyperbolic_range_eV": 0.0, "absorption_of_a_small_sphere_in_water_um2_per_um3": {"400 to 700 nm": 16, "700 to 1350 nm": 3.9}, "mean_interband_ε2_from_800_to_2500_nm": 55}, "ground_state": {"method": "r²SCAN", "program": "dft", "energy_above_hull_meV_per_atom": 53, "magnetic_order": "ferromagnetic"}, "notes_on_the_results": {"notes": ["The free electrons' plasma energy is 4.08 eV (3.7 across c and 4.7 along c). The plasmon is given for light polarised along c, where the crystal conducts best. That polarisation's ε₁ first rises through zero at 4.40 eV, but with an ε₂ of 5.9 that is too damped to count as a plasmon. The lowest zero that is sharp, or has little loss, is the plasmon at 14.94 eV.", "Up to 8 eV, the mean ε₂ of the transitions between bands has a local peak of 7.6 at 5.6 eV. For light polarised along c, the ε₂ of the transitions between bands is already over 1 at 0.3 eV, the lowest energy that is looked at, so no onset is given. A clear window, in which it stays under 1 just above the plasmon, is looked for only where the plasmon lies under 5 eV.", "Between 0.5 and 5 eV, a small sphere of it in water absorbs with its most prominent peak at 4.32 eV, where its cross-section for each volume is 68 μm² per μm³ and ε is −1.8 + 6.0i for the polarisation that absorbs most. The sphere's plasmon needs ε₁ near −3.5 and a small ε₂.", "From 4.40 eV to 4.72 eV, ε₁ is negative for one polarisation and positive for another, and that is the widest of several such stretches. But to count as hyperbolic it has to be larger in size than ε₂ in both, and no such range is 0.05 eV wide. Within that stretch it comes nearest at 4.64 eV, where ε is −0.40 + 5.7i across c and 0.45 + 6.4i along c.", "The remaining notes are on the crystal's structure and ground state.", "Another structure of this formula, one from Alexandria in space group Fm-3m, lies 32 meV per atom below the crystal."]}, "run_times": {"this_property": ["r²SCAN single point with independent-particle optics (8 atoms, 1,200 k-points, 65 empty bands, spin-polarised): 68 min on 4 vCPUs (AMD EPYC)."]}}